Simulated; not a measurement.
{"material": "Mo on AlP(110)", "family": "semiconductors under one contact", "design": {"semiconductor": "AlP", "face": "(110)", "contact": "Mo"}, "name": "Mo on AlP(110)", "semiconductor": "AlP", "semiconductor_face": "(110)", "contact": "Mo", "contact_structure": "bcc", "contact_space_group": "Im-3m", "spin": "none, so any magnetic order is left out", "terminating_element": null, "segregated_element": null, "method": "Periodic cells of alternating semiconductor and contact, each with two interfaces and its own orientation of the contact, which takes the strain. The learned potential PET-MAD chose each cell's endings and arrangement. Our DFT code then relaxed all but the semiconductor's middle in r²SCAN (PAW, 480 eV). A barrier joins r²SCAN's Fermi level to the bulk's HSE06 band edges through the electrostatic potential in that middle, with spin–orbit coupling in the valence edge. It and the interface energy are means of the cell's two interfaces. The interface energy is against the bulk semiconductor and the strained contact, whose strain energy is the learned potential's, at the chemical potentials given, which are in the middle of any range that is left free, and against the pure element for any added atoms. That with no reservoir has each cell at the potentials that favour it least, of those that the two crystals allow. A relaxation has settled once its forces are under 0.12 eV/Å and the next step promises under 0.03 eV, or once they are under 0.35 eV/Å and two steps have gained under 0.03 eV.", "check_against_measurements": {"summary": "The calculated electron barriers were compared with 84 published values, for cleanly laid metals and a few silicides on 16 semiconductors, and their difference between two semiconductors under one contact was 0.42 eV off (root mean square), or 0.38 eV without two partly finished cases. Diamond, SiC, GaN and ZnO were then set aside, as their barriers had been 0.6 to 1.2 eV off in separate checks of changing the contact, and on the other eleven it was 0.30 eV off, against 0.58 eV for predicting none, with barriers that were 0.16 eV too low on average, and nearly 0.4 eV on ZnS, ZnTe and CdTe. The difference between two contacts on one III–V crystal was worse than predicting none, and so was that between two nitrides or other such compounds on Si or Ge. On Ge, counting a later comparison, six of the seven contacts that were calculated under 0.35 eV measure 0.49 to 0.60. The ordered alloys, InAs, GaSb, AlSb, AlP, BP, BAs, BeTe, CdSe, the polar faces of CdS, compound contacts on any of these but Si and Ge, hole barriers, interface energies and the effect of changing the face are unchecked.", "properties": {"electron barrier": {"bar": "missed, with an error in a change of 0.42 eV, against a bar of 0.40 and 1.50 for predicting no change, once two partly finished cases are counted", "least_change_taken_as_resolved": "0.45 eV"}}, "failed": {"a barrier's change between two contacts on one III–V crystal": "an error in a change of 0.22 eV, against a bar of 0.40 and 0.17 for predicting no change", "a barrier's change between two nitrides or other such compounds on Si or Ge": "an error in a change of 0.36 eV, against a bar of 0.40 and 0.26 for predicting no change"}}, "notes": ["with one cell, the barrier is that of the arrangement found, and another search could give a different one", "every interface is clean and at 0 K; the search lets the outer 3 to 4 Å of each crystal mix, which for a reactive metal can take up most or all of the contact, as that may be only 11 Å thick", "the search is short and can miss the lowest arrangement, and the barriers have no image lowering or band bending", "the k-mesh is shifted to leave out the zone's centre, so states at a band's very edge aren't sampled; a negative barrier means that the Fermi level lies in the band, and its size is rough", "VASP supplied the band edges' small steps from the k-mesh to the true extrema, and the spin–orbit shift"], "caution": "Some of these results are doubtful; see the notes after them.", "electron_barrier_eV": 0.55, "hole_barrier_eV": 1.71, "hse06_band_gap_eV": 2.26, "interface_energy_J_per_m2": 1.41, "interface_energy_with_no_reservoir_J_per_m2": 1.69, "values_are": "means over the cells", "cells_without_a_result": 0, "barrier_standard_error_eV": 0.14, "barrier_standard_error_is": "from the 0.14 eV by which such a contact's cells usually scatter", "chemical_potentials_against_the_elements_eV": {"Al": -0.75, "P": -0.75, "Mo": 0.0}, "cells": [{"contact_face": "(110)", "contact_strains_percent": [0.3, 0.3], "area_angstrom2": 42.3, "formula": "Al30Mo35P32", "electron_barrier_eV": 0.55, "hole_barrier_eV": 1.71, "interface_energy_J_per_m2": 1.41, "rough_electron_barriers_at_the_semiconductors_upper_and_lower_faces_from_the_field_in_its_middle_eV": [0.47, 0.63], "k_mesh": [6, 4, 1], "largest_force_eV_per_angstrom": 0.07, "relaxation_settled": true, "thickest_mixed_layer_angstrom": 0.4, "contact_atoms": 35, "contact_atoms_over_3.6_angstrom_from_the_semiconductors": 20, "structure_from_the_learned_potential": {"lattice_angstrom": [[0.0, 5.472, 0.0], [-7.738, 0.0, 0.0], [3.634, 0.19, 42.49]], "species": ["Mo", "Mo", "Mo", "Mo", "Mo", "Mo", "Mo", "Mo", "Mo", "Mo", "Mo", "Mo", "P", "P", "P", "Al", "Al", "Al", "Al", "P", "P", "P", "P", "Al", "Al", "Al", "Al", "P", "P", "Al", "P", "Al", "P", "Al", "P", "Al", "P", "Al", "P", "Al", "P", "Al", "P", "Al", "P", "Al", "P", "Al", "P", "Al", "P", "Al", "P", "Al", "P", "Al", "P", "P", "P", "Al", "Al", "Al", "Al", "P", "P", "P", "Al", "P", "Al", "Al", "P", "P", "Al", "Mo", "Mo", "Mo", "Mo", "Mo", "P", "Mo", "Mo", "Mo", "Mo", "Mo", "Mo", "Mo", "Mo", "Mo", "Mo", "Mo", "Mo", "Mo", "Mo", "Mo", "Mo", "Mo", "Mo"], "cartesian_positions_angstrom": [[-7.352, 4.233, -17.994], [-2.188, 0.606, -17.988], [-2.183, 3.284, -17.998], [-4.774, 2.398, -17.974], [-4.77, 5.178, -17.978], [-7.32, 1.49, -17.975], [-3.501, 4.246, -15.929], [-0.806, 2.422, -15.823], [-0.959, 5.176, -15.765], [-6.092, 0.523, -15.754], [-6.008, 3.31, -15.649], [-3.475, 1.498, -15.462], [-2.189, 3.462, -14.158], [-1.573, 1.155, -13.788], [-5.42, 1.821, -13.759], [-7.304, 4.689, -13.692], [-4.457, 5.038, -13.695], [-1.912, 2.754, -11.783], [-5.726, 2.682, -11.527], [-3.9, 4.152, -11.542], [-7.659, 4.027, -11.514], [-1.938, 1.4, -9.764], [-5.79, 1.334, -9.625], [-0.01, 5.497, -9.651], [-3.85, 5.489, -9.616], [-1.923, 2.723, -7.771], [-5.803, 2.755, -7.72], [-0.006, 4.111, -7.737], [-3.85, 4.093, -7.722], [-3.861, 0.003, -5.793], [-5.802, 1.366, -5.806], [-0.002, 0.003, -5.794], [-1.93, 1.372, -5.822], [-1.935, 2.736, -3.869], [-3.869, 4.104, -3.869], [-5.804, 2.736, -3.869], [0.0, 4.104, -3.869], [0.0, 0.0, -1.935], [-1.935, 1.368, -1.935], [-3.869, 0.0, -1.935], [-5.804, 1.368, -1.935], [-5.804, 2.736, 0.0], [0.0, 4.104, 0.0], [-1.935, 2.736, 0.0], [-3.869, 4.104, 0.0], [-3.869, 0.0, 1.935], [-5.804, 1.368, 1.935], [0.0, 0.0, 1.935], [-1.935, 1.368, 1.935], [-1.935, 2.736, 3.869], [-3.869, 4.104, 3.869], [-5.804, 2.736, 3.869], [0.0, 4.104, 3.869], [-0.004, 0.001, 5.789], [-1.939, 1.362, 5.812], [-3.872, -0.007, 5.809], [-5.805, 1.362, 5.804], [-7.746, 4.097, 7.719], [-3.873, 4.093, 7.759], [-5.806, 2.728, 7.728], [-1.944, 2.734, 7.737], [-0.036, 5.495, 9.618], [-3.858, 5.452, 9.698], [-5.795, 1.319, 9.65], [-1.969, 1.382, 9.695], [-0.018, 4.004, 11.442], [-5.753, 2.755, 11.496], [-3.86, 4.168, 11.708], [-1.96, 2.657, 11.699], [-7.645, 4.681, 13.637], [-5.573, 1.98, 13.713], [-1.949, 1.414, 13.735], [-4.657, 5.045, 13.805], [-3.753, 1.658, 15.424], [-6.262, 3.521, 15.534], [-1.12, 2.741, 15.608], [-6.425, 0.753, 15.605], [-1.241, 5.411, 15.637], [-3.599, 4.225, 15.866], [-4.969, 5.329, 17.708], [-7.574, 1.706, 17.798], [-5.018, 2.589, 17.787], [-2.43, 0.801, 17.816], [-2.406, 3.492, 17.83], [-7.577, 4.446, 17.833], [-3.708, 4.421, 20.035], [-3.717, 1.674, 20.037], [-6.272, 0.783, 20.028], [-1.122, 5.336, 20.036], [-6.272, 3.523, 20.017], [-1.123, 2.587, 20.05], [-5.002, 5.331, 22.286], [-4.994, 2.593, 22.258], [-7.573, 1.688, 22.27], [-2.42, 0.776, 22.276], [-7.575, 4.426, 22.257], [-2.413, 3.512, 22.288]]}, "structure_relaxed_in_r2scan": {"lattice_angstrom": [[0.0, 5.472, 0.0], [-7.738, 0.0, 0.0], [3.638, 0.138, 42.516]], "species": ["Mo", "Mo", "Mo", "Mo", "Mo", "Mo", "Mo", "Mo", "Mo", "Mo", "Mo", "Mo", "P", "P", "P", "Al", "Al", "Al", "Al", "P", "P", "P", "P", "Al", "Al", "Al", "Al", "P", "P", "Al", "P", "Al", "P", "Al", "P", "Al", "P", "Al", "P", "Al", "P", "Al", "P", "Al", "P", "Al", "P", "Al", "P", "Al", "P", "Al", "P", "Al", "P", "Al", "P", "P", "P", "Al", "Al", "Al", "Al", "P", "P", "P", "Al", "P", "Al", "Al", "P", "P", "Al", "Mo", "Mo", "Mo", "Mo", "Mo", "P", "Mo", "Mo", "Mo", "Mo", "Mo", "Mo", "Mo", "Mo", "Mo", "Mo", "Mo", "Mo", "Mo", "Mo", "Mo", "Mo", "Mo", "Mo"], "cartesian_positions_angstrom": [[-7.351, 4.318, -18.005], [-2.19, 0.673, -18.014], [-2.181, 3.37, -18.014], [-4.767, 2.497, -17.992], [-4.777, 5.263, -17.99], [-7.326, 1.578, -17.989], [-3.465, 4.319, -15.939], [-0.815, 2.555, -15.846], [-0.957, 5.298, -15.787], [-6.095, 0.573, -15.798], [-6.009, 3.343, -15.701], [-3.46, 1.577, -15.478], [-2.186, 3.617, -14.118], [-1.556, 1.265, -13.829], [-5.351, 1.894, -13.806], [-7.374, 4.567, -13.728], [-4.516, 5.03, -13.697], [-1.931, 2.77, -11.79], [-5.719, 2.661, -11.533], [-3.92, 4.148, -11.544], [-7.654, 3.99, -11.505], [-1.944, 1.39, -9.778], [-5.795, 1.316, -9.627], [-0.015, 5.481, -9.675], [-3.855, 5.477, -9.623], [-1.927, 2.709, -7.788], [-5.81, 2.745, -7.737], [-0.013, 4.104, -7.745], [-3.855, 4.081, -7.723], [-3.864, -0.002, -5.805], [-5.806, 1.365, -5.805], [-0.006, -0.004, -5.808], [-1.933, 1.37, -5.82], [-1.935, 2.736, -3.869], [-3.869, 4.104, -3.869], [-5.804, 2.736, -3.869], [0.0, 4.104, -3.869], [0.0, 0.0, -1.935], [-1.935, 1.368, -1.935], [-3.869, 0.0, -1.935], [-5.804, 1.368, -1.935], [-5.804, 2.736, 0.0], [0.0, 4.104, 0.0], [-1.935, 2.736, 0.0], [-3.869, 4.104, 0.0], [-3.869, 0.0, 1.935], [-5.804, 1.368, 1.935], [0.0, 0.0, 1.935], [-1.935, 1.368, 1.935], [-1.935, 2.736, 3.869], [-3.869, 4.104, 3.869], [-5.804, 2.736, 3.869], [0.0, 4.104, 3.869], [-0.0, -0.003, 5.799], [-1.935, 1.367, 5.813], [-3.867, -0.007, 5.815], [-5.802, 1.366, 5.807], [-7.739, 4.101, 7.73], [-3.864, 4.094, 7.761], [-5.799, 2.728, 7.744], [-1.934, 2.729, 7.754], [-0.026, 5.496, 9.642], [-3.844, 5.449, 9.706], [-5.783, 1.317, 9.661], [-1.957, 1.386, 9.715], [0.004, 3.989, 11.444], [-5.733, 2.746, 11.514], [-3.856, 4.171, 11.709], [-1.954, 2.668, 11.731], [-7.669, 4.632, 13.648], [-5.545, 1.998, 13.754], [-1.917, 1.429, 13.765], [-4.692, 5.106, 13.77], [-3.717, 1.642, 15.451], [-6.239, 3.518, 15.581], [-1.119, 2.828, 15.601], [-6.445, 0.76, 15.633], [-1.196, 5.477, 15.648], [-3.618, 4.402, 15.868], [-5.006, 5.402, 17.774], [-7.59, 1.744, 17.81], [-5.031, 2.645, 17.791], [-2.427, 0.83, 17.83], [-2.437, 3.508, 17.83], [-7.588, 4.481, 17.869], [-3.713, 4.464, 20.062], [-3.717, 1.718, 20.066], [-6.285, 0.841, 20.044], [-1.134, 5.357, 20.042], [-6.286, 3.563, 20.04], [-1.138, 2.61, 20.053], [-5.004, 5.361, 22.291], [-4.996, 2.633, 22.288], [-7.581, 1.715, 22.279], [-2.424, 0.815, 22.304], [-7.582, 4.453, 22.256], [-2.414, 3.552, 22.292]]}}], "notes_on_the_results": {"notes": ["in cell 1 the two interfaces together are rich in the semiconductor's anions, as the search could choose among a face's endings and add atoms; a real contact with fewer to draw on could have another barrier", "the search could add or remove atoms at the chemical potentials given, as if from a reservoir, and the interface energy includes what that gained; had the two crystals been their only source, with pure elements left over, the same cells would give 1.69 J/m², or less if those elements reacted in turn"]}, "run_times": ["structure search with the learned potential PET-MAD (97 atoms): 290 s on 16 vCPUs (Intel Xeon).", "r²SCAN relaxation in our DFT code (97 atoms): 71 s on 16 vCPUs (AMD EPYC).", "r²SCAN single point in our DFT code (97 atoms): 569 s on 16 vCPUs (Intel Xeon)."]}